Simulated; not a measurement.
{"material": "amorphous SiO₂/largely crystalline HfO₂ with an oxide layer of 75% Ge and 25% Al", "family": "dipole layers between amorphous silica and largely crystalline hafnia", "design": {"dopant": "Ge", "codopant": "Al", "share": 25}, "added_cations_1e14_per_cm2": {"Al": 1.81, "Ge": 5.44}, "method": "Learned potentials made this structure. NEP89 quenched the two films, and PET-MAD relaxed them, and then, with every mass set to 25 u, melted the middle of the stack at 5000 K, held it at 3200 K for 4.5 ps, cooled it to 1400 K in 9 ps and then to 100 K, and relaxed it. r²SCAN at 500 eV (PAW, Γ point, dipole correction) then relaxed it for up to 12 steps, towards 0.12 eV/Å. Atoms tagged 0 stayed where the potentials put them, and those tagged 2 moved as one body. The undoped stacks' and crystalline oxides' values were calculated beforehand in the DFT code, with the same PAW files. A threshold shift is the vacuum step of a blank, which is the same stack with a layer of HfO₂, less this stack's.", "check_against_measurements": "This method missed its check: for six elements, differences between mean shifts were 0.32 V off, where 0.25 was allowed and predicting no change gives 0.44. That supports a large change's direction, and not its size. The other quantities are unchecked. Measured with Al alone, in other stacks: +40 mV for each 10¹⁴/cm² (Suarez-Segovia et al., IEEE Electron Device Letters), and +0.12 V for 0.56 nm of its oxide (Zheng et al., IEEE Transactions on Electron Devices, 2022). No measured shift was compared for Ge.", "limits": "There is no silicon channel, gate metal or fixed charge, and the layer was put at the interface by hand. The potentials have no explicit long-range electrostatics. PET-MAD's energies favour large dipoles more than r²SCAN's do, so it probably exaggerates differences between layers. The slab's free faces can set its gap. The melt's height is fixed by an assumed volume for each oxide, which the added thickness mostly repeats.", "note": "This is one small glass. Its step scatters from glass to glass by 0.6 to 1.2 V, depending on the layer, so only the mean of many is a prediction. A state's shares are as the DFT code divides it among the atoms, and another division would give other shares.", "zero_of_the_shifts": "The blank only adds HfO₂ to HfO₂, which should shift nothing, yet its vacuum step lies 0.26 ± 0.05 V from that of the stack with no layer, for an unknown cause. So the zero of these shifts is unsure by about that much, and those from the blank were mostly more negative than the measured ones.", "threshold_shift_of_all_cells_V": {"mean": 0.017, "standard_error": 0.077, "cells": 126, "mean_from_the_stack_with_no_layer": 0.277}, "r2SCAN": {"vacuum_step_hafnia_less_silica_eV": -2.422, "slab_gap_eV": 3.758, "highest_filled_state_shares": {"O": 0.95, "Si": 0.03, "Hf": 0.02, "Ge": 0.0, "Al": 0.0}, "lowest_empty_state_shares": {"O": 0.39, "Si": 0.0, "Hf": 0.61, "Ge": 0.0, "Al": 0.0}, "threshold_shift_V": 0.961, "largest_force_left_eV_per_angstrom": 0.091, "dopants": {"Al": {"effective_coordination_number": 3.9, "oxygen_bond_angstrom": 1.743, "share_of_its_oxygens_on_Si": 0.14, "share_of_its_oxygens_on_Hf": 0.57}, "Ge": {"effective_coordination_number": 3.98, "oxygen_bond_angstrom": 1.744, "share_of_its_oxygens_on_Si": 0.3, "share_of_its_oxygens_on_Hf": 0.45}}, "Si_O_Si_bridges": 42, "oxygens_on_one_Si": 12, "O_O_bonds": 0}, "structure_from_the_learned_potentials": {"cell_angstrom": [10.5, 10.5, 29.0], "elements": "O Si O O O O O O O O O O O Si Si Si O O Si Si O O O O Si Si O Si Si O Si O Si O O O O Si O Si Si O O O Si O O O O O Si O O O O O O O Si O Si O Si O O Si Si Si Si O O O Hf O O Hf Hf O O O O O O O O O O O O Hf O O O Hf O Hf O O O O O O Hf O Hf O O Hf Hf Hf O O Hf O O O Hf Hf O O O O Hf O Hf Hf O Hf O Hf O Hf O O Hf Hf O O O Hf O O O Hf Ge O Ge Ge O O O O Al O Ge O O Al O O O O Ge O Ge O O", "tags": "01100111000100001100110111110001100100111000001010010110000111100011001111121122222111212221111211212221112211212222112211212122112221122211121211111111111111111111111", "positions_angstrom": [[9.02, 7.674, 6.071], [2.358, 3.609, 15.557], [8.8, 6.062, 11.806], [6.569, 7.898, 8.681], [5.704, 0.952, 7.723], [3.509, 9.092, 12.52], [0.17, 7.382, 15.819], [2.599, 1.911, 9.45], [7.184, 9.766, 6.133], [5.627, 4.313, 5.505], [6.888, 3.154, 7.39], [1.627, 3.058, 11.592], [9.786, 10.264, 6.031], [10.114, 6.482, 6.409], [3.222, 9.884, 6.351], [6.782, 3.162, 5.761], [8.248, 8.499, 10.788], [0.554, 5.191, 12.686], [4.653, 4.762, 6.771], [9.652, 3.538, 6.046], [3.179, 6.345, 10.85], [0.652, 6.592, 10.491], [3.261, 10.345, 7.903], [5.914, 2.32, 9.778], [4.48, 5.4, 11.185], [2.016, 6.164, 9.723], [2.161, 9.976, 10.293], [10.224, 5.517, 11.294], [9.175, 4.836, 8.668], [6.327, 1.685, 5.271], [5.993, 0.391, 6.199], [6.786, 10.301, 9.732], [3.116, 10.346, 11.582], [0.166, 2.249, 5.904], [3.303, 5.57, 6.346], [5.634, 6.043, 10.29], [5.41, 5.811, 7.737], [2.508, 6.942, 6.763], [4.493, 0.45, 10.993], [6.541, 1.244, 13.554], [7.615, 8.976, 9.362], [2.224, 7.022, 8.356], [3.272, 8.268, 6.271], [9.987, 6.098, 8.001], [8.67, 9.215, 6.562], [1.891, 0.118, 5.73], [8.729, 3.973, 14.799], [4.352, 3.371, 7.607], [6.836, 1.072, 11.972], [10.084, 5.055, 5.599], [0.534, 0.724, 6.433], [9.8, 4.43, 10.136], [1.067, 7.062, 6.052], [2.276, 0.83, 12.545], [5.26, 5.472, 12.565], [8.748, 9.251, 8.183], [8.274, 3.358, 5.19], [9.363, 3.619, 7.629], [5.638, 2.512, 8.196], [4.005, 3.878, 10.767], [6.002, 0.902, 10.604], [3.071, 4.611, 13.368], [2.556, 3.308, 10.272], [4.597, 10.316, 5.631], [0.81, 0.624, 8.063], [6.348, 6.304, 8.936], [1.419, 2.141, 12.918], [1.828, 5.563, 13.61], [2.168, 0.381, 8.953], [7.698, 5.417, 8.932], [1.572, 5.085, 15.24], [1.966, 4.552, 9.381], [8.822, 10.173, 19.639], [9.222, 9.764, 15.257], [7.186, 8.686, 20.044], [1.924, 0.834, 23.378], [2.046, 10.144, 19.573], [0.134, 4.044, 19.843], [3.673, 7.232, 23.809], [3.673, 10.039, 23.75], [7.172, 10.041, 23.758], [7.175, 1.983, 23.808], [3.674, 4.79, 23.755], [8.364, 3.805, 17.926], [7.19, 3.701, 20.222], [9.226, 1.514, 18.958], [8.913, 4.836, 21.802], [5.211, 9.286, 17.818], [8.922, 7.558, 21.994], [8.922, 0.836, 23.38], [5.422, 10.084, 21.796], [6.922, 0.738, 19.816], [2.151, 7.108, 13.71], [7.173, 2.231, 18.524], [0.184, 9.367, 20.052], [1.924, 6.084, 23.382], [6.951, 1.264, 16.906], [8.145, 6.269, 16.367], [8.912, 10.085, 21.796], [6.781, 8.26, 16.195], [7.171, 4.792, 23.763], [5.422, 4.836, 21.801], [5.424, 0.835, 23.382], [3.402, 3.72, 19.887], [5.376, 4.791, 19.686], [3.627, 8.933, 20.249], [3.673, 1.98, 23.808], [0.174, 3.421, 22.282], [3.534, 2.238, 18.066], [2.291, 5.412, 19.761], [1.921, 4.832, 21.8], [5.366, 3.23, 18.328], [3.675, 8.67, 22.279], [1.924, 2.306, 21.99], [5.424, 7.557, 21.996], [1.921, 10.081, 21.795], [4.949, 4.33, 14.128], [8.813, 4.993, 19.618], [0.171, 10.04, 23.748], [0.174, 7.232, 23.808], [2.342, 9.32, 17.811], [10.361, 4.755, 17.135], [0.174, 8.669, 22.278], [3.791, 0.897, 16.656], [7.173, 3.426, 22.285], [0.096, 2.728, 17.999], [7.175, 7.234, 23.81], [3.674, 3.421, 22.282], [1.555, 1.5, 18.835], [7.418, 10.197, 15.833], [0.175, 1.981, 23.807], [8.922, 6.086, 23.385], [5.426, 2.308, 21.996], [4.017, 6.222, 19.869], [5.36, 9.876, 19.696], [5.424, 6.085, 23.386], [8.924, 2.309, 21.994], [0.172, 4.79, 23.753], [1.924, 6.14, 18.035], [7.669, 7.59, 18.083], [10.041, 2.041, 16.211], [1.923, 7.555, 21.992], [9.259, 6.765, 18.945], [7.173, 8.675, 22.282], [10.442, 8.704, 14.728], [6.049, 10.431, 14.35], [7.004, 6.911, 15.108], [9.386, 2.365, 14.621], [3.962, 0.845, 19.451], [7.985, 1.352, 14.355], [1.432, 9.619, 14.577], [6.798, 5.982, 19.006], [8.797, 4.648, 16.385], [3.92, 3.755, 15.818], [2.808, 8.683, 14.053], [3.9, 8.657, 15.409], [1.899, 2.575, 14.42], [0.888, 6.085, 16.669], [7.341, 7.645, 13.563], [8.398, 9.452, 17.847], [10.034, 8.279, 13.05], [1.925, 3.192, 17.077], [8.571, 7.702, 12.309], [5.681, 2.576, 13.736], [3.766, 9.652, 16.854], [5.834, 5.69, 15.246], [10.315, 2.003, 13.173]]}, "structure_after_r2SCAN": {"cell_angstrom": [10.5, 10.5, 29.0], "elements": "O Si O O O O O O O O O O O Si Si Si O O Si Si O O O O Si Si O Si Si O Si O Si O O O O Si O Si Si O O O Si O O O O O Si O O O O O O O Si O Si O Si O O Si Si Si Si O O O Hf O O Hf Hf O O O O O O O O O O O O Hf O O O Hf O Hf O O O O O O Hf O Hf O O Hf Hf Hf O O Hf O O O Hf Hf O O O O Hf O Hf Hf O Hf O Hf O Hf O O Hf Hf O O O Hf O O O Hf Ge O Ge Ge O O O O Al O Ge O O Al O O O O Ge O Ge O O", "tags": "01100111000100001100110111110001100100111000001010010110000111100011001111121122222111212221111211212221112211212222112211212122112221122211121211111111111111111111111", "positions_angstrom": [[9.02, 7.674, 6.071], [2.113, 3.621, 15.498], [8.692, 6.071, 11.733], [6.569, 7.898, 8.681], [5.704, 0.952, 7.723], [3.4, 9.114, 12.528], [-0.042, 7.386, 15.7], [2.592, 1.907, 9.463], [7.184, 9.766, 6.133], [5.627, 4.313, 5.505], [6.888, 3.154, 7.39], [1.51, 3.061, 11.551], [9.786, 10.264, 6.031], [10.114, 6.482, 6.409], [3.222, 9.884, 6.351], [6.782, 3.162, 5.761], [8.201, 8.53, 10.759], [0.39, 5.169, 12.675], [4.653, 4.762, 6.771], [9.652, 3.538, 6.046], [3.148, 6.366, 10.809], [0.606, 6.586, 10.492], [3.261, 10.345, 7.903], [5.86, 2.326, 9.78], [4.429, 5.413, 11.161], [1.969, 6.162, 9.708], [2.122, 9.962, 10.278], [10.134, 5.528, 11.263], [9.175, 4.836, 8.668], [6.327, 1.685, 5.271], [5.993, 0.391, 6.199], [6.723, 10.3, 9.715], [3.039, 10.366, 11.576], [0.166, 2.249, 5.904], [3.303, 5.57, 6.346], [5.635, 6.0, 10.295], [5.41, 5.811, 7.737], [2.508, 6.942, 6.763], [4.433, 0.457, 11.016], [6.365, 1.265, 13.486], [7.588, 9.0, 9.334], [2.224, 7.022, 8.356], [3.272, 8.268, 6.271], [9.987, 6.098, 8.001], [8.67, 9.215, 6.562], [1.891, 0.118, 5.73], [8.481, 4.024, 14.712], [4.352, 3.371, 7.607], [6.778, 1.086, 11.941], [10.084, 5.055, 5.599], [0.534, 0.724, 6.433], [9.768, 4.41, 10.133], [1.067, 7.062, 6.052], [2.146, 0.84, 12.513], [5.102, 5.512, 12.598], [8.748, 9.251, 8.183], [8.274, 3.358, 5.19], [9.363, 3.619, 7.629], [5.638, 2.512, 8.196], [3.931, 3.884, 10.794], [5.938, 0.898, 10.582], [2.891, 4.612, 13.366], [2.494, 3.31, 10.267], [4.597, 10.316, 5.631], [0.81, 0.624, 8.063], [6.348, 6.304, 8.936], [1.245, 2.135, 12.858], [1.655, 5.578, 13.578], [2.168, 0.381, 8.953], [7.698, 5.417, 8.932], [1.349, 5.1, 15.189], [1.919, 4.551, 9.363], [8.35, 10.286, 19.574], [8.975, 9.744, 15.232], [6.728, 8.79, 19.993], [1.426, 0.952, 23.313], [1.582, 10.195, 19.485], [-0.335, 4.135, 19.78], [3.175, 7.35, 23.744], [3.175, 10.157, 23.685], [6.674, 10.159, 23.693], [6.677, 2.101, 23.743], [3.176, 4.908, 23.69], [7.936, 3.928, 17.822], [6.718, 3.805, 20.153], [8.788, 1.617, 18.881], [8.416, 4.955, 21.737], [4.802, 9.222, 17.82], [8.425, 7.676, 21.929], [8.425, 0.954, 23.315], [4.924, 10.203, 21.731], [6.457, 0.842, 19.706], [1.981, 7.119, 13.622], [6.754, 2.33, 18.41], [-0.299, 9.46, 19.995], [1.426, 6.202, 23.317], [6.58, 1.323, 16.819], [7.885, 6.397, 16.297], [8.415, 10.203, 21.731], [6.423, 8.339, 16.069], [6.674, 4.91, 23.698], [4.925, 4.954, 21.736], [4.927, 0.953, 23.317], [2.952, 3.774, 19.842], [4.903, 4.878, 19.617], [3.147, 9.014, 20.191], [3.176, 2.098, 23.743], [-0.324, 3.539, 22.217], [3.149, 2.268, 17.991], [1.818, 5.441, 19.689], [1.423, 4.95, 21.735], [4.932, 3.288, 18.282], [3.178, 8.788, 22.214], [1.426, 2.424, 21.925], [4.926, 7.675, 21.932], [1.423, 10.199, 21.73], [4.752, 4.318, 14.11], [8.338, 5.08, 19.549], [-0.326, 10.158, 23.683], [-0.323, 7.35, 23.743], [1.925, 9.374, 17.734], [10.02, 4.769, 17.026], [-0.324, 8.787, 22.213], [3.457, 0.89, 16.627], [6.676, 3.544, 22.22], [-0.284, 2.786, 17.919], [6.677, 7.352, 23.745], [3.176, 3.539, 22.217], [1.137, 1.56, 18.761], [7.177, 10.258, 15.777], [-0.322, 2.099, 23.742], [8.424, 6.204, 23.32], [4.928, 2.426, 21.931], [3.526, 6.278, 19.856], [4.906, 9.952, 19.648], [4.927, 6.203, 23.321], [8.426, 2.427, 21.929], [-0.325, 4.908, 23.688], [1.564, 6.162, 17.951], [7.191, 7.672, 18.002], [9.73, 2.051, 16.149], [1.426, 7.673, 21.927], [8.773, 6.845, 18.893], [6.675, 8.793, 22.217], [10.22, 8.737, 14.666], [5.839, 10.457, 14.263], [6.74, 6.976, 15.018], [9.173, 2.426, 14.532], [3.507, 0.89, 19.392], [7.779, 1.39, 14.331], [1.212, 9.65, 14.497], [6.3, 6.072, 18.894], [8.45, 4.739, 16.288], [3.672, 3.733, 15.794], [2.588, 8.7, 13.995], [3.604, 8.631, 15.405], [1.676, 2.572, 14.374], [0.581, 6.071, 16.567], [7.149, 7.643, 13.469], [7.971, 9.526, 17.791], [9.864, 8.301, 12.996], [1.587, 3.232, 16.997], [8.423, 7.693, 12.256], [5.484, 2.585, 13.643], [3.393, 9.644, 16.819], [5.65, 5.677, 15.227], [10.128, 2.022, 13.106]]}, "run_times": ["melt and quench of 2 cells with the learned potential PET-MAD, 64 runs (167 atoms): 1,915 to 5,042 s each on 4 vCPUs (AMD EPYC, Intel Xeon).", "r²SCAN relaxation, 128 runs (167 atoms): 102 to 1,306 s each on 16 vCPUs (AMD EPYC, Intel Xeon).", "HSE06 single point, 4 runs (167 atoms): 376 to 426 s each on 16 vCPUs (AMD EPYC)."]}